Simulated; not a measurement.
{"formula": "C4H5F2NO2", "space_group": "P2_1/c", "property": "electric field gradients and quadrupole couplings", "method": {"name": "r²SCAN+rVV10", "program": "dft", "known_error": "In our tests on 74 crystals, 83 quadrupole couplings of various elements lay typically 10% from the measured ones, and within 25% four times in five, though small ones can be far off."}, "notes": ["The gradients are for atoms at rest. Vzz is the tensor's principal value of largest size. A coupling is the size of eQVzz/h, for the isotope's tabulated quadrupole moment Q (Stone, IAEA, INDC(NDS)-0833, 2021). A site's number counts its element's sites in the structure's order.", "Our tests had no ²H, and no ¹⁴N in a molecule. Where water or a CH₃, NH₃ or NH₄ group turns, a measured coupling is an average, and can be far smaller.", "The remaining notes are on the crystal's structure and ground state.", "In a crystal of molecules, the gap in r²SCAN+rVV10 was typically 35 to 45% narrower than by G₀W₀ in our tests."], "structure": {"cell": {"a": 9.076, "b": 5.117, "c": 10.502, "beta": 94.87}, "sites": [["C", "4e", 0.1296, 0.1715, 0.1457], ["C", "4e", 0.2329, -0.0179, 0.5117], ["C", "4e", 0.2765, 0.5128, 0.2492], ["C", "4e", 0.3443, 0.5546, 0.1248], ["H", "4e", 0.0765, 0.2159, 0.9584], ["H", "4e", 0.1677, 0.6973, 0.9997], ["H", "4e", 0.19, 0.6582, 0.2588], ["H", "4e", 0.29, 0.0157, 0.4262], ["H", "4e", 0.3608, 0.5202, 0.3292], ["O", "4e", 0.0521, 0.5226, 0.6581], ["O", "4e", 0.2137, 0.2444, 0.7495], ["N", "4e", 0.1387, 0.2039, 0.5342], ["F", "4e", 0.4026, 0.6998, 0.6214], ["F", "4e", 0.4595, 0.1177, 0.6178]], "relaxed_in": "r²SCAN+rVV10", "starting_structure": "a measured one from the Crystallography Open Database"}, "values": {"sites": {"C1": {"Vzz_1e21_V_per_m2": -2.4, "asymmetry": 0.74}, "C2": {"Vzz_1e21_V_per_m2": 3.04, "asymmetry": 0.51}, "C3": {"Vzz_1e21_V_per_m2": 4.67, "asymmetry": 0.38}, "C4": {"Vzz_1e21_V_per_m2": -5.43, "asymmetry": 0.67}, "H1": {"Vzz_1e21_V_per_m2": 3.0, "asymmetry": 0.19, "isotope": "2H", "quadrupole_coupling_size_MHz": 0.208, "highest_NQR_line_MHz": 0.166}, "H2": {"Vzz_1e21_V_per_m2": 2.64, "asymmetry": 0.06, "isotope": "2H", "quadrupole_coupling_size_MHz": 0.182, "highest_NQR_line_MHz": 0.139}, "H3": {"Vzz_1e21_V_per_m2": 2.53, "asymmetry": 0.05, "isotope": "2H", "quadrupole_coupling_size_MHz": 0.175, "highest_NQR_line_MHz": 0.133}, "H4": {"Vzz_1e21_V_per_m2": 2.67, "asymmetry": 0.05, "isotope": "2H", "quadrupole_coupling_size_MHz": 0.185, "highest_NQR_line_MHz": 0.141}, "H5": {"Vzz_1e21_V_per_m2": 2.69, "asymmetry": 0.08, "isotope": "2H", "quadrupole_coupling_size_MHz": 0.186, "highest_NQR_line_MHz": 0.143}, "O1": {"Vzz_1e21_V_per_m2": -12.0, "asymmetry": 0.8, "isotope": "17O", "quadrupole_coupling_size_MHz": 7.43, "highest_NQR_line_MHz": 2.03}, "O2": {"Vzz_1e21_V_per_m2": 17.3, "asymmetry": 0.67, "isotope": "17O", "quadrupole_coupling_size_MHz": 10.7, "highest_NQR_line_MHz": 2.99}, "N": {"Vzz_1e21_V_per_m2": -8.82, "asymmetry": 0.38, "Vzz_axis": "at 89° to the line to its nearest atom, an H", "isotope": "14N", "quadrupole_coupling_size_MHz": 4.36, "highest_NQR_line_MHz": 3.69}, "F1": {"Vzz_1e21_V_per_m2": 27.8, "asymmetry": 0.09}, "F2": {"Vzz_1e21_V_per_m2": 27.4, "asymmetry": 0.14}}}, "ground_state": {"method": "r²SCAN+rVV10", "program": "dft", "energy_above_hull_meV_per_atom": 249, "magnetic_order": "none"}, "notes_on_the_results": {"notes": ["By Löwdin's projections, N's p orbital along the axis of Vzz holds 1.65 electrons, and the two across it 1.24 each on average. These counts move charge from anions to cations, so they compare only between sites with like neighbours, and to about 0.03 electron. In our tests such counts followed large changes of a gradient, but not always those of about 10%.", "The remaining notes are on the crystal's structure and ground state.", "Its volume ends 9% smaller than in the measured structure from which it began. The calculation leaves out thermal and zero-point expansion."]}, "run_times": {"this_property": ["r²SCAN+rVV10 single point with electric field gradients (56 atoms, 80 k-points): 20 s on 16 vCPUs (AMD EPYC).", "r²SCAN+rVV10 single point (56 atoms, 80 k-points): 19 s on 16 vCPUs (AMD EPYC).", "Together these used 10 vCPU-minutes."]}}